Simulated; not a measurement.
{"material": "amorphous Al₆₇Si₂₇Zr₆ oxide", "nominal_atomic_percent": {"Al": 25.14, "O": 62.48, "Si": 10.13, "Zr": 2.25}, "how_its_cells_were_made": "The learned potential PET-MAD-S 1.6 cooled 6 melts of about 99 atoms (starting temperature 3500 to 4100 K) at 78 to 90 K/ps, with its pressure corrected to DFT's, to 45% of their starting temperature, and then to 300 K in a few ps. VASP, in r²SCAN+rVV10 without spin, then relaxed each glass's atoms and volume at 0 K. Springs kept the hot anions from pairing. So fast a quench leaves more disorder than a real glass has, and the composition may really crystallise or unmix.", "cell": "Number 6 of 6. One cell's values scatter about the glass's.", "atoms_in_the_cell": {"Al": 26, "O": 63, "Si": 10, "Zr": 2}, "structure": {"method": "A learned potential's quench, last relaxed in r²SCAN+rVV10 by our DFT code.", "cubic_cell_side_angstrom": 10.5, "positions_angstrom": {"Al": [[8.13, 0.76, 5.1], [9.7, 7.41, 1.5], [2.89, 1.07, 1.8], [8.83, 7.14, 9.13], [1.35, 8.85, 8.34], [8.47, 7.42, 6.51], [2.19, 0.88, 6.34], [5.27, 3.73, 0.29], [6.07, 6.19, 5.35], [4.87, 9.84, 8.61], [0.11, 6.86, 4.56], [3.97, 3.56, 3.28], [9.8, 9.7, 9.91], [3.14, 6.13, 3.94], [0.19, 9.57, 5.52], [5.24, 9.86, 5.75], [10.33, 1.99, 1.04], [9.98, 4.58, 3.23], [7.24, 8.57, 3.58], [6.09, 1.01, 1.05], [8.36, 10.39, 1.97], [4.72, 8.08, 3.09], [6.05, 2.13, 8.49], [6.76, 8.3, 0.4], [1.97, 4.35, 5.47], [7.75, 10.17, 7.52]], "O": [[1.51, 9.76, 6.8], [6.8, 4.66, 4.91], [4.82, 8.95, 7.13], [3.58, 4.12, 0.11], [2.7, 2.59, 5.88], [8.85, 6.0, 7.62], [3.95, 6.73, 0.61], [1.67, 6.09, 4.89], [4.53, 0.87, 1.68], [2.95, 7.78, 2.96], [9.26, 10.44, 6.14], [4.55, 6.39, 8.62], [6.15, 7.85, 2.1], [3.94, 0.61, 5.88], [1.57, 5.87, 0.55], [6.1, 4.42, 9.41], [7.43, 1.63, 2.06], [2.7, 8.12, 9.07], [9.37, 2.54, 10.15], [1.79, 1.64, 0.44], [5.49, 9.25, 4.12], [7.65, 2.68, 7.97], [3.55, 0.43, 9.11], [8.19, 2.5, 5.02], [5.38, 3.72, 2.1], [5.13, 8.66, 9.95], [8.63, 8.37, 0.01], [1.04, 0.87, 4.96], [5.04, 2.5, 4.38], [1.75, 1.98, 8.2], [5.79, 2.15, 10.24], [6.31, 0.34, 8.51], [1.01, 10.27, 9.4], [4.77, 6.74, 4.31], [0.74, 4.11, 9.5], [3.14, 5.07, 2.48], [8.96, 0.44, 8.68], [7.9, 8.46, 7.78], [2.18, 10.2, 2.49], [9.69, 0.26, 0.85], [7.34, 7.46, 5.08], [9.59, 6.06, 0.13], [10.31, 8.23, 8.81], [6.96, 10.02, 0.86], [8.37, 4.3, 2.67], [9.52, 5.27, 5.06], [0.14, 3.88, 1.52], [0.71, 8.33, 1.37], [9.98, 2.88, 7.56], [10.01, 7.9, 5.86], [0.74, 3.58, 4.3], [6.43, 5.73, 7.06], [10.43, 1.66, 2.77], [7.0, 6.81, 9.63], [1.49, 4.53, 7.1], [3.58, 4.54, 4.75], [8.63, 8.42, 2.48], [0.76, 8.65, 4.04], [6.76, 0.2, 6.07], [5.07, 2.67, 7.16], [7.94, 10.28, 3.71], [2.57, 2.31, 3.06], [10.29, 6.31, 2.87]], "Si": [[9.0, 2.09, 8.68], [2.1, 0.96, 9.48], [1.6, 8.75, 2.62], [4.0, 7.47, 9.67], [1.07, 2.04, 3.8], [0.93, 3.46, 8.08], [4.33, 2.25, 5.82], [6.07, 5.85, 8.67], [3.05, 5.4, 0.89], [0.28, 4.95, 0.29]], "Zr": [[8.27, 4.32, 6.29], [7.03, 3.18, 3.34]]}}, "density": {"method": "The volume that VASP's r²SCAN+rVV10 gave after the learned potential's quench.", "known_error": "It was 4% from the measured density (root mean square) in 45 oxide glasses and dense films.", "g_per_cm3": 3.12}, "thermal_conductivity": {"method": "Calculated by the harmonic theory of Allen and Feldman, in r²SCAN+rVV10 without spin, by our plane-wave PAW DFT code. That relaxed the cell's atoms again at its volume, to 0.003 eV/Å, and found its force constants by perturbation theory, at 500 eV and Γ. They were interpolated to 4×4×4 wavevectors, with the long-ranged forces of the Born charges. A mode's diffusivity sums its couplings to the others by the heat flux, and we gave that sum's delta function a Gaussian's standard deviation of 1.5 meV, which is four spacings of the lower half of the modes. The modes have Bose–Einstein statistics, and the structure is frozen at every temperature. Anharmonicity, the long free paths of sound waves, any electrons' heat and a film's interfaces are left out.", "known_error": "It usually reads low, and it failed its check on films. For about 55 bulk oxide glasses at room temperature, it gave a median 0.8 of the measured value, and 0.65 to 1.1 for eight in ten. About a quarter of those were measured as diffusivities, which we multiplied by our own heat capacities. For 19 oxide and nitride films the median was 0.8 too, but that range was 0.5 to 1.6, and it predicted the changes between one laboratory's films no better than assuming none. In–Zn and In–Ga–Zn oxides read 0.45 to 0.75, and no oxide of Hf or Zr could be checked. Other temperatures are nearly unchecked, and the cold values can be much lower still, as Si₃N₄'s was at 100 K.", "at_300_k_w_per_m_k": 1.23, "along_x_y_and_z_at_300_k_w_per_m_k": [1.23, 1.22, 1.25], "by_temperature_w_per_m_k": {"100 K": 0.5, "150 K": 0.77, "200 K": 0.974, "250 K": 1.12, "300 K": 1.23, "400 K": 1.38, "500 K": 1.46, "600 K": 1.51}}, "dielectric_response": {"method": "Perturbation theory in r²SCAN+rVV10 by our DFT code, on a shifted 2×2×2 mesh, with the ions' part from the harmonic modes at Γ. One soft mode can dominate that part in a cell.", "known_error": "These weren't themselves checked against measurements. In 356 oxide cells both constants were a median 2% above those of a method in VASP, whose static constant erred by about 25% against measured oxides. That one was 1.6 to 1.8 times too high for five of nine films with much La or Zr, and only 0.4 to 0.6 of the four highest measured constants, those of Nb₂O₅, SrTa₂O₆, LaLuO₃ and a bismuth borate.", "electronic_dielectric_constant": 2.77, "static_dielectric_constant": 7.95, "mean_born_charges_e": {"Al": 2.82, "O": -1.82, "Si": 3.23, "Zr": 4.4}}, "run_times": ["r²SCAN+rVV10 relaxation, perturbation theory with a field and Allen–Feldman sums in our DFT code (101 atoms): 347 s on 16 vCPUs (AMD EPYC)."]}